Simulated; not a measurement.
{"formula": "C10H11ClN2O2S", "space_group": "P-1", "property": "spin–orbit splittings at the band edges", "method": {"name": "r²SCAN with spin–orbit coupling", "program": "dft", "known_error": "In our tests on 11 semiconductors with no atom heavier than tellurium, r²SCAN's split-off energies were typically 5% under the measured ones (in Carrier and Wei, arXiv:cond-mat/0403409), while its gaps are usually too narrow, and its spin splittings have had only one test against measurement (Sakano et al., arXiv:1205.3005)."}, "notes": ["The bands, and so the gap, were made self-consistent with spin–orbit coupling, with no atom moved.", "The crystal has an inversion, which with time reversal keeps every level twofold, so no band's spins are split.", "Coordinates of k are in the reciprocal axes of the conventional cell.", "The remaining notes are on the crystal's structure and ground state.", "In a crystal of molecules, the gap in r²SCAN+rVV10 was typically 35 to 45% narrower than by G₀W₀ in our tests."], "structure": {"cell": {"a": 7.004, "b": 7.275, "c": 11.348, "alpha": 79.52, "beta": 79.02, "gamma": 80.97}, "sites": [["C", "2i", 0.076, 0.0471, 0.2764], ["C", "2i", 0.0966, 0.6313, 0.7091], ["C", "2i", 0.1989, 0.9818, 0.0657], ["C", "2i", 0.2116, 0.7859, 0.0815], ["C", "2i", 0.2766, 0.3483, 0.6564], ["C", "2i", 0.2807, 0.0802, 0.9548], ["C", "2i", 0.3125, 0.6889, 0.9893], ["C", "2i", 0.3527, 0.2628, 0.5429], ["C", "2i", 0.385, 0.9833, 0.8636], ["C", "2i", 0.4023, 0.788, 0.8823], ["H", "2i", 0.0467, 0.2263, 0.1244], ["H", "2i", 0.0599, 0.8478, 0.5687], ["H", "2i", 0.1427, 0.708, 0.1647], ["H", "2i", 0.1626, 0.2738, 0.7161], ["H", "2i", 0.2348, 0.2674, 0.4916], ["H", "2i", 0.2661, 0.2331, 0.9407], ["H", "2i", 0.3197, 0.5372, 0.0011], ["H", "2i", 0.3927, 0.3545, 0.7072], ["H", "2i", 0.4118, 0.1155, 0.5673], ["H", "2i", 0.4588, 0.0573, 0.78], ["H", "2i", 0.4704, 0.3354, 0.4856], ["O", "2i", 0.0693, 0.5627, 0.8165], ["O", "2i", 0.1918, 0.5408, 0.6193], ["N", "2i", 0.0325, 0.8138, 0.6617], ["N", "2i", 0.099, 0.0896, 0.1548], ["S", "2i", 0.1661, 0.848, 0.3587], ["Cl", "2i", 0.4605, 0.3327, 0.2311]], "relaxed_in": "r²SCAN+rVV10", "starting_structure": "a measured one from the Crystallography Open Database"}, "values": {"r²SCAN_gap_without_the_coupling_eV": 3.16, "r²SCAN_gap_with_the_coupling_eV": 3.16, "valence_top_at": "zone-boundary point k = (0.5, 0.5, 0.5)", "conduction_bottom_at": "near k = (0.46, 0.21, −0.25)", "valence_spin_splitting_meV": 0, "valence_spin_splitting_coefficient_α_eV_Å": 0, "conduction_spin_splitting_meV": 0, "conduction_spin_splitting_coefficient_α_eV_Å": 0}, "ground_state": {"method": "r²SCAN+rVV10", "program": "dft", "energy_above_hull_meV_per_atom": 226, "magnetic_order": "none"}, "notes_on_the_results": {"notes": ["Without the coupling, neither edge is a threefold level that lies clear of the other bands, so no split-off energy is given.", "The remaining notes are on the crystal's structure and ground state.", "Its volume ends 8% smaller than in the measured structure from which it began. The calculation leaves out thermal and zero-point expansion."]}, "run_times": {"this_property": ["r²SCAN single point, 2 runs (54 atoms): 7 s (24 k-points) and 17 s (84 k-points) on 16 vCPUs (AMD EPYC).", "r²SCAN single point with band energies, 3 runs (54 atoms, 24 k-points): from 11 s (bands at 15 k-points) to 18 s (bands at 105 k-points) on 16 vCPUs (AMD EPYC), summing to 44 s.", "r²SCAN+SOC single point with band energies (54 atoms, 24 k-points, with a search for the band edges over many further k-points): 22 s on 16 vCPUs (AMD EPYC).", "Together these used 24 vCPU-minutes."]}}